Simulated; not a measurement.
{"fragment": "CH3C(CH3)NC(CH2)NCH(CH2)CH2", "formula": "C8H13N2", "face": "NiSi(010)", "about": "Part of a network of reactions for the thermal atomic layer deposition of NiSi on itself. The slab was cut from the crystal at rev-vdW-DF2's lattice (a = 5.156, b = 3.364, c = 5.600 Å), and is 6.7 Å thick, with its lowest 40% of atoms held and Ni and Si outermost. In rev-vdW-DF2 its surface energy is 16% above that of the lowest face that was tried, (111), at chemical potentials midway between those of the film's equilibria with its two neighbouring solids. In rev-vdW-DF2's tests of this slab with Cl, CO and an adatom, a finer k-mesh than the energies' moved an energy of adsorption by up to 0.01 eV (0.9%), a wider cell (where the site was the same) by 0.05 eV (3.9%), and more held layers by 0.03 eV (2.3%), where the percentages are of those energies' mean size. Large adsorbates in the wide cell also shift the top atoms sideways, by up to 0.5 Å, which those tests don't cover. ", "method": "Plane-wave PAW DFT. rev-vdW-DF2 made the structures and vibrations, from starts that learned potentials proposed, and r²SCAN+rVV10, optB88-vdW and RPBE are single points on those structures. optB88-vdW is close kin to rev-vdW-DF2, so their agreement shows little, and RPBE has no dispersion, so it binds large fragments too weakly. A star marks what is adsorbed. Each fragment is alone in its cell on a clean face, where a film that grows is crowded and rough. Energies are electronic, with no zero-point energy unless they say so. The slab is Ni60Si60, with its lowest 48 atoms held, in a cell of 1.73 nm² by 25 Å, with a dipole correction. Its k-mesh is 2×2 shifted for structures and 3×3 shifted for energies, which are extrapolated from a Gaussian smearing of 0.2 eV. Each energy had a search for lower electronic states. rev-vdW-DF2's also tested for a magnet, and the other methods have spin only where it found one. Free molecules and solids were relaxed in rev-vdW-DF2 too, in cells and meshes of their own, and each method has one cutoff for them and the slab. Atoms count as bonded within 1.22 times the sum of their covalent radii plus 0.1 Å, and hollows of different stacking aren't told apart. Wavenumbers are with the slab held still, so by the reduced mass the stretch of a bond to one of its atoms is too low, by up to about half where that atom is much the lighter.", "search": "The learned potential PET-MAD relaxed 112 starts, which were made by docking it at random sites. It then tried 96 changes to the lowest. Another learned potential relaxed 144 more starts. DFT relaxed 4 of the proposed structures.", "known_errors": ["Against 9 binding energies of H, O and small molecules on Ru, Rh and Ir, derived from measurements, the mean absolute error was 0.33 eV (29% of the mean size) in rev-vdW-DF2, 0.49 (43%) in r²SCAN+rVV10, 0.33 (29%) in optB88-vdW and 0.29 (25%) in RPBE. In rev-vdW-DF2, all of them were too strong. RPBE's error is mostly that of NH₃ and two alkanes, which it binds too weakly or not at all. In rev-vdW-DF2, 7 differences between them of over 0.2 eV (0.61 on average) were 25% off, and 100% had the right sign. So rev-vdW-DF2 missed our pass mark (0.2 eV and 25%, with differences under 50% off and 85% right in sign). Trends between faces are barely tested. No measured case had a halogen, a precursor or a large ligand, or was on Mo or a compound.", "A random 75 early fragments were searched again, about three times as hard and from another seed. In rev-vdW-DF2 that found a state over 0.1 eV lower (3% of a mean formation energy) in 6 of them, by at most 0.8 eV. The larger ones among them had had about 50 to 65 starts on PET-MAD, where later ones have 112."], "first_starts_that_became_something_else_on_PET-MAD": {"cyclo[CH(NC(CH2)(NC(CH3)2))CH2CH2]*": 8, "CH3C(CH3)NC(CH2)NC(CH2)CH2* + H*": 5, "cyclo[C(CH2)N(C(CH3)2)CH2CH(CH2)N]*": 4, "cyclo[CH(CH2)CH2N(C(CH2)(NC(CH3)2))]*": 3, "others": 10}, "formation_energy_eV": {"reaction": "8 CH4(g) + 2 NH3(g) → CH3C(CH3)NC(CH2)NCH(CH2)CH2* + 12.5 H2(g)", "rev-vdW-DF2": 6.18, "r²SCAN+rVV10": 6.82, "optB88-vdW": 6.1, "RPBE": 9.98, "range": "3.88 eV, 53% of their mean size (0.72 eV without RPBE)", "signs": "agree"}, "in_rev-vdW-DF2": {"bonded": "C to 1 Ni (×2); N to 1 Si (×2); C to 1 Si (×2)", "bonds_to_the_slab_Å": {"C1–Ni(s)": [2.15], "N5–Si(s)": [1.86], "C6–Si(s)": [2.03], "N15–Si(s)": [1.75], "C18–Ni(s)": [2.02], "C21–Si(s)": [1.94]}, "own_bonds_Å": {"C1–C4": 1.41, "C4–N5": 1.37, "N5–C6": 1.5, "C6–C7": 1.53, "C6–C11": 1.54, "C4–N15": 1.44, "N15–C16": 1.48, "C16–C18": 1.52, "C16–C21": 1.55}, "bader_charge_e": -2.72, "bader_charges_e": {"C1": -0.13, "C4": 0.73, "N5": -1.35, "C6": -0.23, "C7": 0.02, "C11": 0.02, "N15": -1.42, "C16": 0.36, "C18": -0.18, "C21": -0.63}, "work_function_eV": {"clean": 5.02, "with_it": 4.39}, "d_band_centre_of_the_bonded_atoms_when_clean_eV": -1.77, "largest_move_of_a_slab_atom_Å": 0.3, "poses_and_their_eV_above_it_on_the_structures_mesh": [["C to 1 Ni (×2); N to 1 Si (×2); C to 1 Si (×2)", 0.0], ["C to 1 Si (×3); N to 1 Ni (×2)", 0.03], ["N to 1 Si (×2); C to 1 Si (×2); C to 1 Ni", 0.22]], "structure_Å": "C1 0.00 0.00 2.15; H2 -0.95 -0.30 2.57; H3 0.37 0.97 2.48; C4 0.99 -0.93 1.78; N5 0.85 -2.27 1.55; C6 -0.36 -3.11 1.84; C7 0.17 -4.47 2.32; H8 0.67 -4.35 3.29; H9 0.93 -4.92 1.64; H10 -0.64 -5.21 2.42; C11 -1.29 -2.61 2.96; H12 -1.92 -3.46 3.27; H13 -1.98 -1.82 2.65; H14 -0.72 -2.28 3.84; N15 2.24 -0.36 1.36; C16 3.47 -0.25 2.18; H17 3.15 -0.23 3.24; C18 4.42 -1.42 1.95; H19 3.94 -2.37 2.20; H20 5.32 -1.31 2.59; C21 4.20 1.07 1.86; H22 3.52 1.94 1.85; H23 4.97 1.25 2.63; Ni(s) -0.42 0.31 0.07; Si(s) 1.74 -2.87 0.02; Si(s) -1.47 -3.22 0.15; Si(s) 1.87 0.47 -0.12; Ni(s) 5.19 -1.49 0.09; Si(s) 5.10 0.79 0.16"}, "run_times": ["a search for a fragment's poses with the learned potential PET-MAD (143 atoms): 1,014 s on 16 vCPUs (AMD EPYC).", "relaxations with a learned potential, and not DFT (143 atoms): 27 s on one shared H100.", "rev-vdW-DF2 relaxation of a slab, 5 runs (120 to 143 atoms): 128 to 553 s each on 16 vCPUs (AMD EPYC, Intel Xeon).", "rev-vdW-DF2 single point on a slab, with a search for lower electronic states, 4 runs (120 to 143 atoms): 95 to 1,517 s each on 16 vCPUs (Intel Xeon).", "r²SCAN+rVV10 single point on a slab, with a search for lower electronic states, 2 runs (120 to 143 atoms): 472 to 712 s each on 16 vCPUs (Intel Xeon).", "optB88-vdW single point on a slab, with a search for lower electronic states, 2 runs (120 to 143 atoms): 107 to 124 s each on 16 vCPUs (AMD EPYC).", "RPBE single point on a slab, with a search for lower electronic states, 2 runs (120 to 143 atoms): 119 to 299 s each on 16 vCPUs (Intel Xeon).", "rev-vdW-DF2 force constants of an adsorbate by finite differences in the DFT code, 4 runs (143 atoms): 1,297 to 3,436 s each on 16 vCPUs (AMD EPYC, Intel Xeon)."]}